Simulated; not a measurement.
{"step": "SiH4* + F* → SiH3* + HF*", "covered_by": "F*, 8 in the cell, or 7.1 a nm²", "face": "Mo(110)", "about": "Part of a network of reactions for the thermal atomic layer deposition of Mo on itself. The slab was cut from the crystal at rev-vdW-DF2's lattice (a = 3.149 Å), and is 6.7 Å thick, with its lowest 50% of atoms held. In rev-vdW-DF2's tests of this slab with Cl, CO and an adatom, a finer k-mesh than the energies' moved an energy of adsorption by up to 0.03 eV (1.5%), a wider cell (where the site was the same) by 0.02 eV (0.8%), and more held layers by 0.02 eV (0.9%), where the percentages are of those energies' mean size. ", "method": "Plane-wave PAW DFT in our DFT code. rev-vdW-DF2 made the structures and vibrations, from starts that learned potentials proposed, and r²SCAN+rVV10, optB88-vdW and RPBE are single points on those structures. optB88-vdW is close kin to rev-vdW-DF2, so their agreement shows little. RPBE has no dispersion, so it binds large fragments too weakly, to the slab and to each other. A star marks what is adsorbed. Energies are electronic, with no zero-point energy unless they say so. PET-MAD ran with D3 dispersion. The slab is Mo64, with its lowest 32 atoms held, in a cell of 1.12 nm² by 22.5 Å, with a dipole correction. Its k-mesh is 2×2 shifted for structures and 3×3 for energies, which are extrapolated from a Gaussian smearing of 0.2 eV. Each energy had a search for lower electronic states. rev-vdW-DF2's also tested for a magnet, and the other methods have spin only where it found one. In a bond or a structure the slab's atoms are marked (s) and the layer's (l), and z is from the slab's highest atom under the layer alone. Atoms count as bonded within 1.22 times the sum of their covalent radii plus 0.1 Å, and hollows of different stacking aren't told apart. Wavenumbers are with the slab held still, so by the reduced mass the stretch of a bond to one of its atoms is too low, by up to about half where that atom is much the lighter. The layer is held still too, so the stretch of a heavy atom's bond to one of its light atoms can be several times too low. The layer's copies are spectators, and whatever the equation names is added to them. Every structure has that same count, which stay whole on the slab but are arranged anew, and its energy is taken against the layer alone, as its own search arranged it, which needn't be the lowest way. What is added can squeeze the spectators into the rest of a small cell, which can cost more than on a wide face at this coverage. Only a metal atom that is added, bare or in a complex, may bond to spectators, and not if one of its ligands is their like. Any other bond to one counts as another species, and so as another step. Whether such a layer would form, or last at a process's temperature, isn't tested here. Each reactant and product is at its lowest found, in a cell of its own with the whole layer. But SiH4* was sought by landing the free molecule, so a lower form may lie behind a barrier. A path may pass through such a form, and the values still count from the given one.", "the_layer_alone_in_rev-vdW-DF2": {"copies_by_their_bonds": {"F to 2 Mo": 8}}, "search": "The learned potential PET-MAD began 36 scans and 80 guesses with the bonds half made, tried tops in 80 further arrangements of the spectators, and refined the lowest. DFT tried 1 of its lowest paths, and a lower one may exist. Moves between sites, of the spectators too, are taken to be faster than the step.", "known_errors": ["Against 15 barriers of small molecules on Ru, Rh, Ir and NiAl, derived from measurements (three are those of functionals that match molecular beams, one of them RPBE), the mean absolute error was 0.41 eV (46% of the mean size) in rev-vdW-DF2, 0.50 (55%) in r²SCAN+rVV10, 0.35 (39%) in optB88-vdW and 0.16 (18%) in RPBE. On average rev-vdW-DF2 put the 7 from the gas 0.56 eV (77%) too low, the 5 splittings on the surface 0.29 eV (31%) too low and the 3 recombinations 0.28 eV (22%) too high. In rev-vdW-DF2, 29 differences between them of over 0.2 eV (0.87 on average) were 58% off, and 86% had the right sign. So rev-vdW-DF2 missed our pass mark (0.2 eV and 25%, with differences under 50% off and 85% right in sign). RPBE met it. Trends between faces are barely tested. No measured case had a halogen, a precursor or a large ligand, or was on Mo or a silicide.", "That check is of clean faces. Among spectators only two values were checked, water's binding among O on Ru and CO's barrier to burning among O on Rh (with 0.44 of a layer, against the measured 0.5), and the mean absolute error was 0.18 eV (20% of the mean size) in rev-vdW-DF2, 0.33 (37%) in r²SCAN+rVV10, 0.18 (21%) in optB88-vdW and 0.27 (30%) in RPBE. These are too few for a pass.", "A lower arrangement may exist. A fragment that is no step's reactant has seldom had such a start.", "Of 161 random states and tops on covered faces, a search twice as long from another seed found one lower by over 0.1 eV for 29 (18%), by 1.12 eV at most, and only a higher one for 25. It found one for 1 of the 2 that had none.", "In 14 random cases with no spin in the narrower cells, VASP's r²SCAN+rVV10 gave the saddles' heights over their two ends within 0.008 eV of this program's on average (1.0% of their mean size), and 0.04 eV at worst."], "outcome": "On the lowest proposed path DFT couldn't converge this step's saddle, so the barrier is only an estimate, which may be too high or too low. The top is no stationary point: DFT relaxed it with its reacting coordinates held where PET-MAD's path was highest, and with springs on any other bond within the adsorbate that was about to part. ", "reaction_energy_eV": {"covered": {"rev-vdW-DF2": 0.88, "r²SCAN+rVV10": 1.11, "optB88-vdW": 0.92, "RPBE": 0.68, "range": "0.43 eV, 48% of their mean size (0.23 eV without RPBE)", "signs": "agree"}, "clean": {"rev-vdW-DF2": 1.31, "r²SCAN+rVV10": 1.49, "optB88-vdW": 1.37, "RPBE": 1.1}}, "in_rev-vdW-DF2": {"apart": {"SiH4*": "Si to 3 Mo; H to 1 Mo (×3)", "F*": "F to 2 Mo", "HF*": "F to 1 Mo", "SiH3*": "Si to 3 Mo; H to 1 Mo (×2)"}, "at_the_top": {"bonds_to_the_slab_Å": {"Si1–Mo(s)": [2.53, 2.56, 2.59], "H2–Mo(s)": [1.82], "H4–Mo(s)": [1.83], "H5–Mo(s)": [2.04], "F6–Mo(s)": [2.27]}, "own_bonds_Å": {"Si1–H2": 1.75, "Si1–H3": 1.49, "Si1–H4": 1.72, "H5–F6": 1.19}, "bader_charge_e": -0.87, "bader_charges_e": {"Si1": 1.18, "H2": -0.49, "H3": -0.6, "H4": -0.51, "H5": 0.23, "F6": -0.68}, "work_function_eV": {"the_layer_alone": 5.54, "with_it": 5.11}, "wavenumbers_cm-1": "939i 113 136 206 264 305 325 369 415 510 587 633 982 1065 1173 1524 1554 2140", "to_the_nearest_spectators_Å": ["F6–F(l) 2.60", "H2–F(l) 3.34", "F6–F(l) 3.36"]}}, "doubts": ["Some of these results are doubtful; see the notes after them."], "notes_on_the_results": {"doubts": ["In rev-vdW-DF2 1 of 5 starts of SiH4* didn't stay as they were. The lowest of those became SiH3* + H*, 0.18 eV below the given state, which may be short-lived.", "On PET-MAD 36 of 56 starts of SiH4* broke up, so it may split where it reaches the slab, as most of those starts put it in a ready hole in the layer. Its state is only the lowest that stayed whole.", "In rev-vdW-DF2 1 of 2 starts of SiH4* on the clean face didn't stay as they were. The lowest of those became SiH3* + H*, 0.32 eV below the given state, which may be short-lived.", "On PET-MAD 29 of 32 starts of SiH4* on the clean face broke up, so it may split as it lands. Its state is only the lowest that stayed whole.", "In rev-vdW-DF2 1 of 5 starts of HF* didn't stay as they were. The lowest of those bonded to a spectator, or changed or pushed off one, 0.15 eV below the given state, which may be short-lived.", "In rev-vdW-DF2 1 of 4 starts of SiH3* didn't stay as they were. The lowest of those became SiH2* + H*, 0.25 eV below the given state, which may be short-lived."]}, "run_times": ["a search for a fragment's layers with the learned potential PET-MAD (90 atoms): 5,253 s on 16 vCPUs (AMD EPYC).", "anneals by molecular dynamics, and relaxations with a learned potential, and not DFT (72 atoms): 98 s on one shared H100.", "relaxations with a learned potential, and not DFT (72 atoms): 1 s on one shared H100.", "rev-vdW-DF2 relaxation of a slab in our DFT code, 5 runs (72 atoms): 40 to 57 s each on 16 vCPUs (AMD EPYC).", "rev-vdW-DF2 single point on a slab in our DFT code, with a search for lower electronic states, 3 runs (72 to 78 atoms): 21 to 346 s each on 16 vCPUs (AMD EPYC).", "a search for a fragment's poses with the learned potential PET-MAD (69 atoms): 153 s on 16 vCPUs (AMD EPYC).", "a search for a step's saddles with the learned potential PET-MAD, 2 runs (70 to 78 atoms): 814 to 3,229 s each on 16 vCPUs (AMD EPYC).", "a search for a fragment's poses among spectators with the learned potential PET-MAD (77 atoms): 476 s on 16 vCPUs (Intel Xeon).", "rev-vdW-DF2 search for a saddle and its ends in our DFT code, with the learned potential PET-MAD choosing the steps (78 atoms): 5,927 s on 16 vCPUs (Intel Xeon).", "r²SCAN+rVV10 single point on a slab in our DFT code, with a search for lower electronic states, 2 runs (72 to 78 atoms): 111 to 212 s each on 16 vCPUs (AMD EPYC, Intel Xeon).", "optB88-vdW single point on a slab in our DFT code, with a search for lower electronic states, 2 runs (72 to 78 atoms): 48 to 146 s each on 16 vCPUs (AMD EPYC, Intel Xeon).", "RPBE single point on a slab in our DFT code, with a search for lower electronic states, 2 runs (72 to 78 atoms): 32 to 134 s each on 16 vCPUs (AMD EPYC, Intel Xeon).", "rev-vdW-DF2 force constants of an adsorbate by finite differences in our DFT code (78 atoms): 1,292 s on 16 vCPUs (Intel Xeon)."]}